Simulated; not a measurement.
{"formula": "Ti3CoRh2", "space_group": "P4/mmm", "property": "magnetocrystalline anisotropy and orbital moments", "method": {"name": "r²SCAN with spin–orbit coupling, in the projected form, by second variation, summed by tetrahedra", "program": "dft", "known_error": "On 20 ferromagnetic metals in our tests, given their measured structures and orders, it had the measured easy direction for 16 and the anisotropy constant within a factor of two for 10, but another order can reverse its sign. r²SCAN has no unique form for spins that can tilt. On 60 random magnets with small cells, in the DFT code but with smearing, older PAW data and coarser k-meshes, the spin–orbit part in its multicollinear form, which we trust less, differed from the projected form's by a median of 21%, and had the other sign for 6. In the projected form, second variation came within 10% of self-consistent runs for 56 of the 58 of those that had both."}, "notes": ["The anisotropy is for 0 K, and includes the dipolar energy. We haven't tested the orbital moments against measurements.", "The remaining notes are on the crystal's structure and ground state.", "r²SCAN puts the magnetic metals Cr, Fe and Co too low in energy beside many of their compounds, so one that has been made can seem unstable, most of all where that element is among its competing phases.", "r²SCAN can give a metal moments that are too large, or that the real one lacks, and can choose the wrong order."], "caution": "Some of these results are doubtful; see the notes after them.", "values": {"anisotropy_constant_MJ_per_m3": -0.031, "anisotropy_energy_meV_per_magnetic_atom": -0.017, "easy_plane_at_right_angles_to": "c", "direction_is_clear_of_the_k_point_error": true, "orbital_moments_μB": {"spins along c": {"Co": 0.047, "Rh": 0.001}, "spins along a": {"Co": 0.047, "Rh": 0.005}}}, "structure": {"cell": {"a": 3.04, "c": 9.287}, "sites": [["Ti", "1a", 0, 0, 0], ["Ti", "2g", 0, 0, 0.3424], ["Co", "1d", 0.5, 0.5, 0.5], ["Rh", "2h", 0.5, 0.5, 0.1686]], "relaxed_in": "r²SCAN", "starting_structure": "a calculated one from the Alexandria database"}, "ground_state": {"method": "r²SCAN", "program": "dft", "energy_above_hull_meV_per_atom": 10, "magnetic_order": "antiferromagnetic"}, "notes_on_the_results": {"notes": ["In the calculated order, spins are parallel out to 9.12 Å, and opposed in all of the Co–Co pairs at 9.29 Å and in none at 9.61 Å. The real crystal's pattern can be another.", "Spin–orbit coupling is added to the collinear state by second variation. In r²SCAN the spin moments within atomic spheres are Co ±1.59, Rh ±0.08 μB.", "The spins lie in the plane at right angles to c. Along c they cost 0.0166 meV per magnetic atom more, so K = −0.0309 MJ/m³, to within about 0.0068 from the k-points and how they are summed.", "In meV per magnetic atom, the energy along a less that along c is made of +0.0085 from spin–orbit coupling in second variation with smearing, +0.0024 from removing the smearing and −0.0275 from the dipolar fields between the atoms (without a sample's shape). Half the change in each element's spin–orbit energy is Ti +0.0095, Co −0.0181, Rh +0.0162. That splits what two elements cause together equally between them, and would add up to the first part if second order were exact.", "Orbital moments are means over a site's atoms, projected on orthogonalised (Löwdin) atomic orbitals, in second variation, and positive where parallel to the atom's spin.", "The elements' parts nearly cancel, so second variation may be far off a self-consistent result.", "The dipolar part is summed over the spin density of the run without spin–orbit coupling. It leaves out each atom's field on itself, taking an atom to be all the points that lie nearest to it.", "In its projected form, r²SCAN sees the spin density only along the direction that is being tested, so a tilt of the spins away from that direction has no exchange field.", "The finest k-mesh has 1,152 points. The directions' energies are summed on it by tetrahedra, which have no smearing but converge more slowly with the k-mesh. The density, the spin and orbital moments and the elements' shares have a Gaussian smearing of 0.1 eV. The PAW data and the cutoff, of 561 eV, are the defaults of the DFT code."]}, "run_times": {"this_property": ["r²SCAN single point (24 atoms, 144 k-points, spin-polarised): 52 s on 8 vCPUs (Intel Xeon).", "NumPy and SciPy, dipolar sum over the spin density: 9 s on 8 vCPUs (Intel Xeon).", "r²SCAN single point with force-theorem magnetic anisotropy, continued from the converged state (24 atoms, 144 k-points, 1,152-point k-mesh for the non-self-consistent bands, spin-polarised): 8.9 min on 8 vCPUs (Intel Xeon).", "Together these used 80 vCPU-minutes."]}}